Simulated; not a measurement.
{"what": "The passage of one CH₄ molecule from the gas through graphene with a six-atom hole (one ring) whose 6 rim atoms are replaced by N.", "series": ["Gases through graphene with a six-atom hole (one ring) whose 6 rim atoms are replaced by N (the gas changes)", "CH₄ through openings in graphene (the opening changes)"], "method": "Plane-wave PAW DFT in VASP 6.6.1, with Gaussian smearing of 0.05 eV, and a correction of the energy for the cell's dipole. Structures, and every value that names no other method, are from r²SCAN+rVV10 on a shifted 2×2 k-mesh, at its own lattice constant. Structures, paths and vibrations are on quicker settings (450 eV, coarser grids and softer datasets), and the values under energies are single points at 500 eV. At each minimum and top the next lower total moment was tried too. So was the next higher, if the free guest and the empty sheet have that much, if moments were opposed, or if the gap for turning a spin was under 1.2 eV. Where a low-lying state had two or more unpaired electrons on separate atoms, one start with those opposed was tried as well. The values of HSE06+D3(BJ), rev-vdW-DF2, RPBE+D3(0) are single points at those structures, from r²SCAN+rVV10's lowest spin state and any of another total within 0.4 eV, and not their own minima or saddles. D3 is added by the library dftd3, with no three-body term. Each value under energies includes the change that r²SCAN+rVV10 gave on a shifted 4×4 k-mesh. The periodic cell is neutral, with one guest, and the sheet free-standing, with no substrate or field. Spin is collinear, with no spin–orbit coupling. Energies are static, with no zero-point or thermal terms, except where they say so.", "search": "The learned potential PET-MAD-S 1.6 proposed the structures. It relaxed the gas from 36 random places and turns within the sheet, each at a fixed height and within 3.0 Å of the defect's middle, and from ten above it. From 3 of the lowest of those in which the gas and the sheet stayed whole, it pulled the gas out to both sides, which gave 3 whole ways through. r²SCAN+rVV10 followed the lowest 2 unlike ones from end to end, by our own optimiser: each image was relaxed across the path, with a spring to its proposed place, and the saddles of any highest humps were then converged with no spring. A saddle's order was tested only in the gas's own vibrations. Minima were relaxed in r²SCAN+rVV10 with every atom free and the cell fixed. No way was tried on which the gas comes out in pieces or changes atoms with the sheet, and reactions weren't searched for, so a lower route or minimum may exist.", "lab_check": "This kind missed four of its five marks against measurements, in r²SCAN+rVV10, one of them only for want of two rates. The barriers out of bilayer silica's cage for Ar, Kr and Xe are 1% under, 11% over and 22% over those that we infer from release temperatures on Ru (Zhong et al., Adv. Funct. Mater. 29, 1806583), so their rise from Ar to Xe is 57% too steep. Ten wells on graphene are 19% deeper in all than values scaled from graphite's, and neon's twice as deep. Three wells' heights are within 4%. Of twelve measured limits on rates through perfect sheets, ten are met, and for two we have no rate. We found no measured barrier for a known vacancy, boundary or hole, so those are unchecked.", "known_errors": "The search can miss a lower path or minimum. Eight random cases were searched again, harder and from another seed: seven gave the same within 2 meV, and one a top 16% higher. In cells 1.8 times as large, three cases on graphene and h-BN had tops and wells within 7%. The other functionals are at the main one's lattice constant, so part of their spread is strain. In graphene and h-BN, RPBE gains about 0.8 eV for each Å by which the sheet's bonds lengthen in all, which can be most of a low barrier, and rev-vdW-DF2 a third of that. On the chalcogenides that turns the relaxations' noise into up to 0.01 eV, or all of helium's well. ", "definitions": "Energies count from the free, relaxed gas and the empty sheet, unless they say otherwise. The path runs from above the sheet to below it. A height is that of the gas's centre of mass over the sheet's middle plane, as that lies about the opening. A well is a minimum in which the gas is whole, and none of its atoms lies within 1.2 times their covalent radii's sum of one of the sheet's. A minimum that fails that test counts as bonded, but for a noble gas's. The energy that is simply called the well's is that of the lowest before the path's first hump, or where the faces are alike, of any deeper one after its last, whose mirror image would come first. One within the opening is any between the first and last humps, and can lie outside the sheet. The contacts are the shortest, and the tightest for the atoms' covalent radii, and needn't be whole shells. An element's widening is the mean move, away from the gas and within the sheet's plane, of its atom that is nearest to the gas and any up to 0.3 Å further.", "empty_sheet": {"cell": "C60N6", "lattice_constant_A": 2.456, "faces_are_alike": true, "widest_straight_channel_radius_to_the_nuclei_A": 2.84, "buckling_A": 0.0, "cell_moment_muB": 0, "about": "It was relaxed from the lowest form that an earlier search, in our DFT code, had found from starts near the plain cut. One whose atoms have hopped to other sites could be lower.", "largest_move_as_the_opening_relaxed_A": 0.07}, "free_gas": {"bonds_A": ["C–H 1.090", "C–H 1.090", "C–H 1.090", "C–H 1.090"], "moment_muB": 0}, "outcome": "The search met a minimum in which the gas has broken, 0.68 eV under the free gas in r²SCAN+rVV10, which includes any change in the sheet's own form. The barrier to that wasn't calculated.", "energies": {"top_over_the_free_gas_eV": {"r²SCAN+rVV10": 1.19, "HSE06+D3(BJ)": 1.17, "rev-vdW-DF2": 1.28, "RPBE+D3(0)": 1.41}, "well_over_the_free_gas_eV": {"r²SCAN+rVV10": -0.187, "HSE06+D3(BJ)": -0.184, "rev-vdW-DF2": -0.175, "RPBE+D3(0)": -0.171}, "bonded_minimum_over_the_free_gas_eV": {"r²SCAN+rVV10": -0.68, "HSE06+D3(BJ)": -0.6, "rev-vdW-DF2": -0.74, "RPBE+D3(0)": -0.42}, "top_over_the_well_eV": {"r²SCAN+rVV10": 1.38, "HSE06+D3(BJ)": 1.35, "rev-vdW-DF2": 1.46, "RPBE+D3(0)": 1.58}}, "agreement": {"top_over_the_free_gas": "The 4 functionals span 0.24 eV (20% of r²SCAN+rVV10's value), and agree on the sign.", "well_over_the_free_gas": "The 4 functionals span 0.016 eV (9% of r²SCAN+rVV10's value), and agree on the sign."}, "the_gas's_vibrations_per_cm": {"about": "Harmonic, with the sheet held still, and negative where imaginary. Those under about 100 are within the noise.", "free": [1318, 1319, 1320, 1554, 1557, 3023, 3142, 3143, 3145], "at_the_top": [106, 192, 216, 402, 421, 1289, 1300, 1319, 1501, 1523, 3118, 3244, 3247, 3259], "along_the_path": -173}, "what_zero_point_energy_would_add_to_the_top_eV": 0.1, "rates": {"about": "Passages a second through one opening, from the gas at 1 bar, by harmonic transition-state theory with no tunnelling: the prefactor times exp(−top/kT). The prefactor has the ideal gas's free energy, and its vibrations and zero-point energy, free and at the top, with the sheet held still and soft or imaginary modes taken as at least 50 cm⁻¹. It counts one saddle, however many alike there are, and assumes that the opening is empty, so it's rough, by a factor of ten or more. A method whose rate would exceed that at which the gas arrives at the channel is left out.", "at_25_C": {"the_gas's_entropy_J_per_mol_K": 186, "log10_of_arrivals_per_s": 9.0, "log10_of_the_prefactor_per_s": 4.1, "log10_of_the_rate_per_s": {"r²SCAN+rVV10": -16.1, "HSE06+D3(BJ)": -15.7, "rev-vdW-DF2": -17.6, "RPBE+D3(0)": -19.8}, "spread_in_decades": 4.1}, "at_400_C": {"the_gas's_entropy_J_per_mol_K": 222, "log10_of_arrivals_per_s": 8.8, "log10_of_the_prefactor_per_s": 5.1, "log10_of_the_rate_per_s": {"r²SCAN+rVV10": -3.8, "HSE06+D3(BJ)": -3.7, "rev-vdW-DF2": -4.5, "RPBE+D3(0)": -5.5}, "spread_in_decades": 1.8}}, "well_before_the_top": {"height_A": 2.31, "from_the_axis_A": 0.02, "own_bonds_A": ["C–H 1.092", "C–H 1.088", "C–H 1.092", "C–H 1.092"], "closest_contacts_A": ["H to N 3.07", "H to N 3.08", "H to N 3.08", "H to N 3.10", "H to N 3.11", "H to N 3.12"], "bader_charge_e": -0.01, "largest_move_of_a_sheet_atom_A": 0.01, "cell_moment_muB": 0}, "bonded_minimum": {"height_A": -1.11, "from_the_axis_A": 1.34, "own_bonds_A": ["C–H 3.680", "C–H 1.088", "C–H 1.085", "C–H 1.088"], "closest_contacts_A": ["H to N 1.02", "C to N 1.48"], "bader_charge_e": 1.05, "largest_move_of_a_sheet_atom_A": 0.38, "cell_moment_muB": 0}, "top_of_the_path": {"height_A": 0.0, "from_the_axis_A": 0.0, "own_bonds_A": ["C–H 1.077", "C–H 1.077", "C–H 1.077", "C–H 1.077"], "closest_contacts_A": ["H to N 2.13", "H to N 2.14", "H to N 2.14", "H to N 2.15", "H to N 2.40", "H to N 2.40"], "bader_charge_e": -0.01, "widening_A": {"N": 0.03}, "largest_move_of_a_sheet_atom_A": 0.08, "cell_moment_muB": 0, "energy_of_deforming_the_sheet_alone_eV": 0.08}, "path": {"about": "In r²SCAN+rVV10 on the quicker settings and the coarser mesh, with the smearing's entropy. Here energies count from the first image, in which the gas is already near the sheet, at about -0.09 eV from the free gas. The images include the saddles that were climbed. The others are only roughly relaxed, on springs, and can lie a few per cent over those. Of two humps that mirror each other only one was climbed.", "images_height_A": [3.65, 3.12, 2.59, 2.06, 1.53, 1.01, 0.5, 0.0, -0.49, -1.0, -1.53, -2.06, -2.59, -3.12, -3.65], "images_eV": [0.0, -0.04, -0.09, -0.09, 0.03, 0.37, 0.94, 1.29, 0.95, 0.38, 0.04, -0.09, -0.09, -0.05, 0.0], "saddles": [{"height_A": 0.0, "eV": 1.29}], "other_paths_tops_eV": [1.29]}, "structures": {"about": "Cartesian positions in Å, from r²SCAN+rVV10, of the guest and then of 24 of the sheet's atoms about its way.", "cell": [[14.737, 0.0, 0.0], [-7.368, 12.762, 0.0], [0.0, 0.0, 14.0]], "empty": ["C -1.17 3.50 0.00", "N 0.00 2.84 0.00", "C -1.22 4.94 0.00", "C 2.45 -2.76 0.00", "N 2.46 -1.42 0.00", "N 2.46 1.42 0.00", "C 3.62 0.74 0.00", "C 1.17 3.50 0.00", "C 2.45 2.76 0.00", "C 1.22 4.94 0.00", "C 3.62 -0.74 0.00", "C 4.89 -1.41 0.00", "C 4.89 1.41 0.00", "C 3.67 3.53 0.00", "C -3.62 0.74 0.00", "C -2.45 -2.76 0.00", "C -1.17 -3.50 0.00", "C -3.62 -0.74 0.00", "N -2.46 -1.42 0.00", "N -2.46 1.42 0.00", "C -3.67 3.53 0.00", "C -2.45 2.76 0.00", "N 0.00 -2.84 0.00", "C 1.17 -3.50 0.00"], "well_before_the_top": ["C 0.02 -0.01 2.31", "H 0.89 -0.55 2.67", "H 0.00 -0.03 1.22", "H 0.06 1.02 2.66", "H -0.89 -0.48 2.70", "C -1.17 3.50 0.00", "N 0.00 2.84 -0.01", "C -1.22 4.94 0.00", "C 2.45 -2.76 0.00", "N 2.46 -1.42 -0.01", "N 2.46 1.42 -0.01", "C 3.62 0.74 0.00", "C 1.17 3.50 0.00", "C 2.45 2.76 0.00", "C 1.22 4.94 0.00", "C 3.62 -0.74 0.00", "C 4.89 -1.41 0.00", "C 4.89 1.41 0.00", "C 3.67 3.53 0.00", "C -3.62 0.74 0.00", "C -2.45 -2.76 0.00", "C -1.17 -3.50 0.00", "C -3.62 -0.74 0.00", "N -2.46 -1.42 -0.01", "N -2.46 1.42 0.00", "C -3.67 3.53 0.00", "C -2.45 2.76 0.00", "N 0.00 -2.84 -0.01", "C 1.17 -3.50 0.00"], "bonded_minimum": ["C -1.40 0.81 -1.18", "H 1.60 -0.93 0.05", "H -0.96 1.59 -1.81", "H -0.63 0.36 -0.56", "H -1.86 0.04 -1.81", "C -1.17 3.53 -0.08", "N 0.01 2.86 -0.03", "C -1.23 4.96 -0.03", "C 2.43 -2.81 0.04", "N 2.48 -1.43 0.04", "N 2.46 1.42 0.03", "C 3.64 0.75 0.03", "C 1.16 3.51 0.01", "C 2.45 2.76 0.03", "C 1.22 4.95 0.01", "C 3.65 -0.70 0.04", "C 4.88 -1.40 0.03", "C 4.91 1.42 0.03", "C 3.67 3.53 0.04", "C -3.65 0.70 -0.17", "C -2.46 -2.76 0.01", "C -1.16 -3.50 0.03", "C -3.64 -0.75 -0.08", "N -2.47 -1.44 -0.03", "N -2.48 1.43 -0.38", "C -3.65 3.53 -0.06", "C -2.43 2.81 -0.17", "N 0.00 -2.84 0.03", "C 1.17 -3.52 0.03"], "top_of_the_path": ["C 0.00 0.00 0.00", "H 0.62 -0.63 0.61", "H 0.63 0.62 -0.62", "H -0.61 0.64 0.62", "H -0.64 -0.62 -0.60", "C -1.17 3.52 -0.02", "N 0.00 2.87 -0.01", "C -1.22 4.95 -0.01", "C 2.46 -2.77 -0.04", "N 2.49 -1.44 -0.06", "N 2.49 1.44 0.06", "C 3.63 0.75 0.01", "C 1.17 3.52 0.02", "C 2.46 2.77 0.03", "C 1.22 4.95 0.01", "C 3.63 -0.75 -0.01", "C 4.90 -1.41 0.00", "C 4.90 1.41 0.00", "C 3.67 3.53 0.01", "C -3.63 0.75 -0.01", "C -2.46 -2.77 0.04", "C -1.17 -3.52 0.02", "C -3.64 -0.75 0.02", "N -2.49 -1.44 0.07", "N -2.49 1.44 -0.06", "C -3.67 3.53 -0.01", "C -2.46 2.77 -0.04", "N 0.00 -2.87 0.00", "C 1.17 -3.52 -0.02"]}, "run_times": ["r²SCAN+rVV10 relaxations of the perfect sheet's unit in VASP, at eight lattice constants (2 atoms): 292 s on 8 vCPUs (AMD EPYC).", "r²SCAN+rVV10 relaxation in VASP, with any trials of other spin states, 6 runs (66 to 71 atoms): 354 to 5,182 s each on 16 vCPUs (AMD EPYC, Intel Xeon).", "r²SCAN+rVV10 relaxation in VASP, with any trials of other spin states (5 atoms): 128 s on 8 vCPUs (AMD EPYC).", "a search for resting places and paths, by the learned potential PET-MAD-S 1.6 (71 atoms): 317 s on 8 vCPUs (Intel Xeon).", "r²SCAN+rVV10 relaxation of one image across its path, in VASP, 30 runs (71 atoms): 235 to 1,335 s each on 16 vCPUs (AMD EPYC, Intel Xeon).", "r²SCAN+rVV10 search for a saddle in VASP, with the guest's vibrations and any trials of other spin states there, 2 runs (71 atoms): 3,735 to 4,261 s each on 16 vCPUs (AMD EPYC).", "single points in VASP, with any trials of other spin states, by r²SCAN+rVV10, rev-vdW-DF2, RPBE+D3(0), 4 runs (66 to 71 atoms): 1,938 to 4,955 s each on 16 vCPUs (AMD EPYC, Intel Xeon).", "single points in VASP, with any trials of other spin states, by r²SCAN+rVV10, HSE06+D3(BJ), 4 runs (66 to 71 atoms): 1,382 to 3,756 s each on 32 vCPUs (AMD EPYC, Intel Xeon).", "single points in VASP, with any trials of other spin states, by r²SCAN+rVV10 (66 atoms): 426 s on 16 vCPUs (AMD EPYC).", "the guest's vibrations by finite differences, in r²SCAN+rVV10, in VASP (5 atoms): 1,529 s on 8 vCPUs (AMD EPYC).", "single points in VASP, with any trials of other spin states, by r²SCAN+rVV10, rev-vdW-DF2, RPBE+D3(0) (5 atoms): 276 s on 8 vCPUs (AMD EPYC).", "single points in VASP, with any trials of other spin states, by r²SCAN+rVV10, HSE06+D3(BJ) (5 atoms): 121 s on 8 vCPUs (Intel Xeon).", "single points in VASP, with any trials of other spin states, by r²SCAN+rVV10 (5 atoms): 59 s on 8 vCPUs (Intel Xeon)."]}